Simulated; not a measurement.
{"formula": "Au3SnSb3", "space_group": "P-1", "property": "electric field gradients and quadrupole couplings", "method": {"name": "r²SCAN+rVV10", "program": "dft", "known_error": "These runs use's own PAW data, which differ from the ground state's."}, "notes": ["The gradients are for atoms at rest. Vzz is the tensor's principal value of largest size. A coupling is the size of eQVzz/h, for the isotope's tabulated quadrupole moment Q (Stone, IAEA, INDC(NDS)-0833, 2021). A site's number counts its element's sites in the structure's order.", "Spin–orbit coupling is left out, which can move the gradients at and beside Au, Sn and Sb. In our tests it moved some heavy elements' by next to nothing, and Bi's in Bi₂Se₃ by over half."], "values": {"sites": {"Au1": {"Vzz_1e21_V_per_m2": 18.6, "asymmetry": 0.21, "Vzz_axis": "at 85° to its shortest bond (to Sb)", "isotope": "197Au", "quadrupole_coupling_size_MHz": 246, "highest_NQR_line_MHz": 124}, "Au2": {"Vzz_1e21_V_per_m2": -13.2, "asymmetry": 0.46, "Vzz_axis": "at 14° to its shortest bond (to Sb)", "isotope": "197Au", "quadrupole_coupling_size_MHz": 174, "highest_NQR_line_MHz": 90.1}, "Au3": {"Vzz_1e21_V_per_m2": 12.1, "asymmetry": 0.19, "Vzz_axis": "at 81° to its shortest bond (to Sb)", "isotope": "197Au", "quadrupole_coupling_size_MHz": 160, "highest_NQR_line_MHz": 80.4}, "Sn": {"Vzz_1e21_V_per_m2": -9.18, "asymmetry": 0.38}, "Sb1": {"Vzz_1e21_V_per_m2": 10.6, "asymmetry": 0.58, "isotope": "121Sb", "quadrupole_coupling_size_MHz": 140, "highest_NQR_line_MHz": 39.6}, "Sb2": {"Vzz_1e21_V_per_m2": -17.5, "asymmetry": 0.67, "isotope": "121Sb", "quadrupole_coupling_size_MHz": 229, "highest_NQR_line_MHz": 64.1}, "Sb3": {"Vzz_1e21_V_per_m2": 15.6, "asymmetry": 0.74, "isotope": "121Sb", "quadrupole_coupling_size_MHz": 205, "highest_NQR_line_MHz": 56.8}}}, "structure": {"cell": {"a": 6.964, "b": 7.706, "c": 8.336, "alpha": 117.25, "beta": 97.4, "gamma": 108.56}, "sites": [["Au", "2i", 0.1898, 0.1553, 0.3845], ["Au", "2i", 0.2147, 0.861, 0.8057], ["Au", "2i", 0.3061, 0.5085, 0.0886], ["Sn", "2i", 0.4381, 0.2455, 0.172], ["Sb", "2i", 0.127, 0.7723, 0.0789], ["Sb", "2i", 0.1956, 0.5333, 0.4335], ["Sb", "2i", 0.2775, 0.1752, 0.7198]], "relaxed_in": "r²SCAN+rVV10", "starting_structure": "a calculated one from the Alexandria database"}, "ground_state": {"method": "r²SCAN+rVV10", "program": "dft", "energy_above_hull_meV_per_atom": 134, "magnetic_order": "none"}, "notes_on_the_results": {"notes": ["By Löwdin's projections in the DFT code, Au1's d orbitals hold 9.65 electrons, and dxy + dx²−y² − (dxz + dyz)/2 − dz² is −0.07, with z along the axis of Vzz; Au2's d orbitals hold 9.62 electrons, and dxy + dx²−y² − (dxz + dyz)/2 − dz² is +0.03, with z along the axis of Vzz; Au3's d orbitals hold 9.59 electrons, and dxy + dx²−y² − (dxz + dyz)/2 − dz² is −0.07, with z along the axis of Vzz. These counts move charge from anions to cations, so they compare only between sites with like neighbours, and to about 0.03 electron. A positive imbalance makes Vzz more positive, but uneven p orbitals, which aren't counted, often outweigh it.", "The gradient at Au1, Au2 and Au3 is less sure than the known error says. Those of linear gold(I) were 11 to 38% too small, and those of square-planar gold(III) up to 1.9 mm/s off, most of all where the measured one is near zero.", "At Sn, Sb1, Sb2 and Sb3, a coarser mesh of k-points may change the gradient by up to a quarter, or by 0.04 × 10²¹ V/m² where it is small."]}, "run_times": {"this_property": ["r²SCAN+rVV10 single point with electric field gradients (14 atoms, 576 k-points): 2.6 min on 16 vCPUs (Intel Xeon).", "r²SCAN+rVV10 single point with electric field gradients on a coarser k-mesh as a check (14 atoms, 252 k-points): 28 s on 16 vCPUs (Intel Xeon).", "r²SCAN+rVV10 single point (14 atoms, 252 k-points): 71 s on 16 vCPUs (Intel Xeon).", "Together these used 69 vCPU-minutes."]}}